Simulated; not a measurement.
{"material": "amorphous Dy₀.₆Si₀.₄O₁.₇ on SiGe₃", "family": "amorphous insulators on silicon, germanium and other cubic channels", "design": {"channel": "SiGe3", "host": "Dy", "guest": "Si", "share": 0.4, "nitrogen": 0}, "what": "one cell of amorphous Dy₀.₆Si₀.₄O₁.₇", "formula": "Dy24O68Si16", "method": "Quenched from the melt with the learned potential PET-MAD, which also gave the vibrations, and relaxed with its cell in r²SCAN (our DFT code). The gap with vibrations is from one snapshot, so its difference from the gap at rest is noisy. A gap is at Γ. It passes over one filled level for every 20 anions, and up to as many empty ones that are spread over fewer than ten atoms. The optical permittivity is from r²SCAN in VASP.", "check_against_measurements": {"summary": "This method failed its check, against internal photoemission from one group on 12 channels and photoemission from seven groups on silicon. Between channels, a change in the insulator's conduction edge over the channel's valence edge was 0.68 eV off (root mean square), where 0.5 was allowed and predicting no change gives 0.70. A change of insulator was 0.69 eV off for electrons, against 0.64, and 0.87 for holes, against 0.92. Without silica, both were about twice as far off as predicting no change. Against internal photoemission, the conduction edges of insulators other than silica lay 0.5 eV too low on silicon, on average, and 0.5 eV too high on germanium. Barriers for holes were 0.7 eV too high on average, and Al₂O₃'s and HfO₂'s on silicon 0.9 to 2.3 eV too high. Nine of the alloy channels weren't compared, SiGe among them. The channel's gap, which the barrier for electrons subtracts, is unchecked, as are the density, the permittivity and the bonds.", "properties": {}}, "known_limit": "Where our DFT code holds a lanthanide's 4f shell in the core, it uses pslibrary's PAW files with an added f projector. That projector was set by agreement with VASP, so a repeat in VASP isn't wholly independent.", "caveats": ["The learned potential treated Dy as Y. DFT has Dy with its 4f shell in the core, so the edges leave out any 4f levels.", "By our own rule, a cell is partly crystallised if its cations' strongest Bragg peak is over half a perfect crystal's. Glassy ones have 0.15 to 0.4 of it, and some lie between.", "The hybrid's gaps of these glasses can miss those of real films by about 2 eV either way. Silica's is 9.9 eV against a measured 8.9 (Afanas'ev and Stesmans, 2000)."], "quench_ps": 13.8, "partly_crystallised": false, "density_g_cm3": 5.795, "optical_permittivity_zz": 3.076, "gap_ev": {"r2scan": 4.36, "hse06": 5.42, "dielectric_dependent_pbe0": 6.855, "dielectric_dependent_pbe0_with_vibrations": 6.51}, "cations": {"Dy": {"anions_around": 6.25, "median_bond_angstrom": 2.305}, "Si": {"anions_around": 4.0, "median_bond_angstrom": 1.628}}, "largest_force_left_ev_angstrom": 0.043, "structure_from_learned_potential": {"lattice_angstrom": [[11.638, 0.0, 0.0], [0.0, 11.638, 0.0], [0.0, 0.0, 11.638]], "sites_fractional": [["Si", 0.5829, 0.4987, 0.0999], ["O", 0.7006, 0.7706, 0.432], ["O", 0.5311, 0.5897, 0.3739], ["Si", 0.4537, 0.6395, 0.2687], ["Dy", 0.0123, 0.593, 0.5475], ["Si", 0.259, 0.081, 0.0716], ["O", 0.2429, 0.2837, 0.5353], ["Dy", 0.3112, 0.3031, 0.1962], ["Dy", 0.4965, 0.2425, 0.9595], ["O", 0.1447, 0.3061, 0.3244], ["Dy", 0.6779, 0.7852, 0.1253], ["O", 0.2376, 0.7056, 0.5112], ["O", 0.4587, 0.5372, 0.1656], ["Dy", 0.8674, 0.0772, 0.489], ["Dy", 0.3639, 0.6556, 0.6424], ["Dy", 0.5714, 0.9109, 0.4972], ["Si", 0.9257, 0.6925, 0.1073], ["O", 0.5044, 0.3754, 0.8117], ["Dy", 0.3847, 0.9923, 0.7134], ["O", 0.474, 0.8225, 0.6266], ["O", 0.8543, 0.7336, 0.2221], ["O", 0.4646, 0.0025, 0.3503], ["O", 0.519, 0.2732, 0.576], ["Si", 0.8933, 0.0423, 0.076], ["O", 0.8387, 0.7227, 0.9993], ["O", 0.9247, 0.0366, 0.9434], ["Dy", 0.0507, 0.4859, 0.2763], ["O", 0.9847, 0.8148, 0.8425], ["O", 0.8935, 0.5133, 0.401], ["O", 0.3187, 0.6566, 0.3005], ["O", 0.2889, 0.0287, 0.5515], ["O", 0.0765, 0.0789, 0.4162], ["O", 0.5658, 0.9452, 0.1274], ["O", 0.9029, 0.7445, 0.5481], ["Si", 0.6515, 0.0484, 0.1043], ["O", 0.6406, 0.1279, 0.9954], ["O", 0.7578, 0.9298, 0.5738], ["O", 0.1764, 0.2555, 0.7599], ["O", 0.1797, 0.4404, 0.1258], ["Dy", 0.1574, 0.7961, 0.9479], ["O", 0.2104, 0.1224, 0.1987], ["O", 0.2445, 0.9469, 0.0424], ["O", 0.3905, 0.1241, 0.0758], ["Si", 0.2139, 0.3695, 0.4309], ["Dy", 0.1406, 0.1303, 0.6042], ["O", 0.7415, 0.2032, 0.5965], ["O", 0.8714, 0.2288, 0.3761], ["Si", 0.2183, 0.7188, 0.3761], ["O", 0.9521, 0.3528, 0.1816], ["Dy", 0.7313, 0.5966, 0.3426], ["O", 0.8617, 0.1678, 0.124], ["O", 0.1209, 0.5791, 0.9294], ["Dy", 0.0217, 0.1801, 0.2567], ["O", 0.1897, 0.1616, 0.9753], ["O", 0.6404, 0.127, 0.2254], ["Si", 0.815, 0.8299, 0.4901], ["O", 0.0995, 0.5402, 0.697], ["O", 0.1263, 0.4717, 0.4589], ["O", 0.3706, 0.1696, 0.8207], ["O", 0.5584, 0.5254, 0.9653], ["O", 0.2922, 0.4987, 0.8122], ["O", 0.3034, 0.7143, 0.0267], ["Dy", 0.0211, 0.4234, 0.0092], ["O", 0.9554, 0.5604, 0.1162], ["O", 0.7675, 0.8313, 0.8128], ["O", 0.9047, 0.4124, 0.87], ["O", 0.3827, 0.3589, 0.0392], ["O", 0.6196, 0.3659, 0.1118], ["Dy", 0.5791, 0.7882, 0.8042], ["Dy", 0.7674, 0.2998, 0.2132], ["Dy", 0.0175, 0.853, 0.2776], ["Si", 0.6077, 0.1678, 0.5757], ["O", 0.4592, 0.2313, 0.3204], ["O", 0.626, 0.1122, 0.4406], ["Dy", 0.8156, 0.3617, 0.5001], ["Si", 0.1767, 0.5808, 0.8], ["O", 0.5547, 0.0537, 0.638], ["Dy", 0.4928, 0.4063, 0.438], ["O", 0.9925, 0.0034, 0.1671], ["Dy", 0.3079, 0.5288, 0.0131], ["O", 0.5802, 0.7595, 0.9808], ["O", 0.0885, 0.6737, 0.3411], ["O", 0.8753, 0.4675, 0.6412], ["Dy", 0.4237, 0.8543, 0.0435], ["Si", 0.5711, 0.4963, 0.8271], ["O", 0.5233, 0.6109, 0.7619], ["Dy", 0.2657, 0.0245, 0.3719], ["O", 0.9651, 0.0761, 0.6432], ["O", 0.8659, 0.6247, 0.7957], ["O", 0.7023, 0.4736, 0.788], ["O", 0.6791, 0.5813, 0.1603], ["O", 0.2068, 0.8546, 0.3333], ["O", 0.0379, 0.7733, 0.0994], ["O", 0.6834, 0.4059, 0.3784], ["Si", 0.8412, 0.4877, 0.7755], ["O", 0.5079, 0.7551, 0.2177], ["O", 0.4397, 0.8978, 0.8595], ["O", 0.8799, 0.9113, 0.3944], ["Dy", 0.8953, 0.9737, 0.7785], ["Si", 0.866, 0.7441, 0.861], ["Dy", 0.3496, 0.3502, 0.6982], ["O", 0.1989, 0.0342, 0.7776], ["O", 0.7729, 0.9688, 0.1029], ["O", 0.2297, 0.7107, 0.7798], ["Si", 0.2289, 0.1562, 0.8402], ["O", 0.3989, 0.4853, 0.5807], ["O", 0.3251, 0.4121, 0.3569], ["Si", 0.5388, 0.1192, 0.3267]]}, "structure_after_r2scan": {"lattice_angstrom": [[11.466, 0.069, 0.22], [0.069, 11.778, 0.074], [0.22, 0.074, 11.542]], "sites_fractional": [["Si", 0.5854, 0.4989, 0.1011], ["O", 0.6809, 0.8027, 0.3733], ["O", 0.5308, 0.5934, 0.3779], ["Si", 0.4514, 0.634, 0.2708], ["Dy", 0.9936, 0.5885, 0.5456], ["Si", 0.2679, 0.0844, 0.0813], ["O", 0.2416, 0.2846, 0.5421], ["Dy", 0.3145, 0.3069, 0.1974], ["Dy", 0.5049, 0.2435, 0.9561], ["O", 0.1421, 0.3083, 0.3313], ["Dy", 0.6789, 0.7838, 0.1349], ["O", 0.2445, 0.7123, 0.5155], ["O", 0.4588, 0.5261, 0.1759], ["Dy", 0.8719, 0.0647, 0.4949], ["Dy", 0.3674, 0.6559, 0.644], ["Dy", 0.5551, 0.9174, 0.4846], ["Si", 0.9307, 0.6863, 0.098], ["O", 0.5089, 0.3824, 0.8112], ["Dy", 0.3813, 0.9885, 0.7165], ["O", 0.4712, 0.8239, 0.6252], ["O", 0.8586, 0.7286, 0.2161], ["O", 0.4519, 0.0173, 0.3431], ["O", 0.5181, 0.2749, 0.576], ["Si", 0.9047, 0.0427, 0.088], ["O", 0.8445, 0.7112, 0.9899], ["O", 0.957, 0.0368, 0.9587], ["Dy", 0.0547, 0.4838, 0.2782], ["O", 0.9908, 0.8182, 0.8377], ["O", 0.8942, 0.497, 0.398], ["O", 0.3127, 0.6495, 0.3021], ["O", 0.2821, 0.0271, 0.5576], ["O", 0.0724, 0.0876, 0.4317], ["O", 0.5687, 0.9437, 0.1293], ["O", 0.8324, 0.6988, 0.4971], ["Si", 0.6553, 0.0449, 0.0995], ["O", 0.6488, 0.1175, 0.9835], ["O", 0.7372, 0.9153, 0.5528], ["O", 0.178, 0.2584, 0.772], ["O", 0.1849, 0.4402, 0.1264], ["Dy", 0.1685, 0.8104, 0.9412], ["O", 0.2158, 0.1249, 0.2097], ["O", 0.2535, 0.9524, 0.0517], ["O", 0.3992, 0.1317, 0.0807], ["Si", 0.2097, 0.3696, 0.4377], ["Dy", 0.1376, 0.1342, 0.617], ["O", 0.7378, 0.1907, 0.5957], ["O", 0.8658, 0.2193, 0.3801], ["Si", 0.2163, 0.7172, 0.3827], ["O", 0.9547, 0.3512, 0.185], ["Dy", 0.7371, 0.5974, 0.3481], ["O", 0.8677, 0.168, 0.1278], ["O", 0.121, 0.5756, 0.9315], ["Dy", 0.0224, 0.1834, 0.2638], ["O", 0.1952, 0.1654, 0.988], ["O", 0.6395, 0.1291, 0.2157], ["Si", 0.7909, 0.8239, 0.4583], ["O", 0.0942, 0.5576, 0.6951], ["O", 0.1189, 0.4698, 0.4684], ["O", 0.3761, 0.1686, 0.824], ["O", 0.5458, 0.5332, 0.9701], ["O", 0.2925, 0.5051, 0.8047], ["O", 0.3019, 0.7148, 0.0259], ["Dy", 0.0283, 0.4189, 0.0111], ["O", 0.9628, 0.5569, 0.1182], ["O", 0.7734, 0.836, 0.8106], ["O", 0.9143, 0.4249, 0.8713], ["O", 0.3873, 0.3603, 0.0347], ["O", 0.6297, 0.3684, 0.1017], ["Dy", 0.583, 0.7902, 0.7995], ["Dy", 0.7675, 0.3003, 0.2161], ["Dy", 0.0212, 0.8396, 0.2672], ["Si", 0.6023, 0.1649, 0.5716], ["O", 0.4662, 0.2459, 0.3141], ["O", 0.618, 0.1154, 0.4343], ["Dy", 0.81, 0.3527, 0.5009], ["Si", 0.1731, 0.5863, 0.7989], ["O", 0.5455, 0.0532, 0.6345], ["Dy", 0.491, 0.4077, 0.4341], ["O", 0.9978, 0.0046, 0.184], ["Dy", 0.3114, 0.5312, 0.0085], ["O", 0.5921, 0.7653, 0.9789], ["O", 0.0843, 0.6708, 0.3562], ["O", 0.8729, 0.4594, 0.6409], ["Dy", 0.4276, 0.8472, 0.0481], ["Si", 0.5708, 0.5027, 0.8318], ["O", 0.5268, 0.6157, 0.7625], ["Dy", 0.2527, 0.0196, 0.3778], ["O", 0.9606, 0.0699, 0.6541], ["O", 0.8709, 0.6329, 0.7735], ["O", 0.7077, 0.4832, 0.8043], ["O", 0.6793, 0.5807, 0.1613], ["O", 0.2039, 0.8501, 0.3334], ["O", 0.0409, 0.7708, 0.0873], ["O", 0.6841, 0.4057, 0.3776], ["Si", 0.8465, 0.4937, 0.776], ["O", 0.4979, 0.7478, 0.2091], ["O", 0.4319, 0.8878, 0.8607], ["O", 0.8976, 0.8982, 0.401], ["Dy", 0.8962, 0.9826, 0.8032], ["Si", 0.8722, 0.7446, 0.852], ["Dy", 0.3538, 0.3519, 0.7004], ["O", 0.1982, 0.0384, 0.7911], ["O", 0.7817, 0.9685, 0.1033], ["O", 0.23, 0.7143, 0.7813], ["Si", 0.2327, 0.1588, 0.8501], ["O", 0.4014, 0.4859, 0.581], ["O", 0.3207, 0.4151, 0.3592], ["Si", 0.5346, 0.1274, 0.3197]]}, "run_times": ["r²SCAN and HSE06 on the channel's crystal in our DFT code (8 atoms): 227 s on 16 vCPUs (AMD EPYC).", "melt, quench and vibrations of the glass with PET-MAD, 6 runs (108 atoms): 1,056 to 2,107 s each on 4 vCPUs (AMD EPYC, Intel Xeon).", "r²SCAN relaxation of the glass in our DFT code, 6 runs (108 atoms): 201 to 553 s each on 16 vCPUs (AMD EPYC, Intel Xeon).", "levels of the glass in our DFT code, once with HSE06 and twice with dielectric-dependent PBE0, 6 runs (108 atoms): 202 to 467 s each on 16 vCPUs (AMD EPYC, Intel Xeon).", "melt and quench of the insulator on the channel with PET-MAD, 10 runs (231 atoms): 1,111 to 1,419 s each on 16 vCPUs (AMD EPYC, Intel Xeon).", "r²SCAN relaxation of the stack in our DFT code, 10 runs (231 atoms): 155 to 488 s each on 16 vCPUs (AMD EPYC, Intel Xeon)."]}